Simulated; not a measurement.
{"formula": "AgV2(PO4)(P2O7)", "space_group": "C2/c", "property": "refractive index and optical absorption", "method": {"name": "r²SCAN+U by independent particles, moved to HSE06's gap, without excitons, local fields, phonons or spin–orbit coupling", "program": "dft", "known_error": "We have no test on magnets, and in our tests on 54 other crystals with direct gaps over 1.2 eV, it missed the refractive index measured below the gap by 3% on average."}, "notes": ["The onsets share the error of HSE06's gap. In our tests on seven magnetic oxides of Ti or V, HSE06's gap was 0.9 to 2.2 eV wider than the measured one.", "Coordinates of k are in the reciprocal axes of the conventional cell.", "The remaining notes are on the crystal's structure and ground state.", "In our tests on oxides, the gap in r²SCAN with a U missed measured ones by 0.5 eV on average, and was about as often too wide as too narrow.", "r²SCAN+U can choose the wrong magnetic order, or give one to a crystal that really has none."], "caution": "Some of these results are doubtful; see the notes after them.", "structure": {"cell": {"a": 11.584, "b": 8.569, "c": 8.765, "beta": 114.35}, "sites": [["Ag", "4c", 0.25, 0.25, 0], ["V", "8f", 0.1249, 0.239, 0.5406], ["P", "4e", 0, 0.9581, 0.25], ["P", "8f", 0.1121, 0.438, 0.215], ["O", "4e", 0, 0.5154, 0.25], ["O", "8f", 0.0552, 0.331, 0.0648], ["O", "8f", 0.0702, 0.0551, 0.4064], ["O", "8f", 0.1004, 0.1477, 0.7283], ["O", "8f", 0.1878, 0.344, 0.3762], ["O", "8f", 0.1875, 0.4276, 0.6927]], "relaxed_in": "r²SCAN+U (U = 1 eV on V)", "starting_structure": "a calculated one from the Materials Project"}, "values": {"refractive_index_at_long_wavelengths": 1.8, "electronic_permittivity": 3.25, "refractive_index_at_589_nm": 1.84, "refractive_index_at_589_nm_by_polarisation": {"at 13° from a": 1.78, "along b": 1.84, "at 11° from c": 1.9}, "birefringence_at_long_wavelengths": 0.089, "birefringence_at_589_nm": 0.114, "abbe_number": 21, "onset_of_direct_absorption_at_1_per_μm_eV": 3.06, "onset_above_band_gap_eV": 0.17, "onset_of_direct_absorption_at_10_per_μm_eV": 5.19, "direct_absorption_at_589_nm_per_μm": 0, "efficiency_of_an_ideal_solar_cell_0.5_μm_thick_by_direct_absorption_percent": 3.9}, "ground_state": {"method": "r²SCAN+U", "program": "dft", "energy_above_hull_meV_per_atom": 7, "magnetic_order": "ferromagnetic"}, "notes_on_the_results": {"notes": ["Every transition is moved up by 1.54 eV, which makes the least direct gap 2.89 eV, as in HSE06. That is also its band gap.", "The transition across r²SCAN+U's least direct gap, at the zone-boundary point k = (1, 0, 0), is weak: its Kane energy 2|p|²/m is 0.01 eV, as a mean over polarisations. No transition at that point up to 3.0 eV higher has a mean Kane energy of 1 eV.", "Some polarisation reaches 1 per μm at 3.04 eV, and at 3.15 eV all of them do, a spread of 0.11 eV. The first polarisation lies nearly perpendicular to the ab plane and the last along b, 90° apart.", "Up to 10 eV, the mean ε₂, smoothed by 0.1 eV, has peaks of 0.72 at 3.3 eV, 1.2 at 5.4 eV and 2.9 at 9.5 eV.", "Sunlight (AM1.5G) offers 2.5 mA/cm² above the band gap of 2.89 eV, of which a film 500 nm thick on a mirror, with no reflection at its front, absorbs 1.6. With only the radiative loss of a perfect absorber with that gap, a film's efficiency would be 3.9%. That is as uncertain as the absorption near the edge.", "The shift exceeds the gap that it corrects, so the strength of the absorption near the edge is uncertain. Where that absorption is strong, the index is uncertain too, even at long wavelengths. In a magnet one shift for all transitions is crude, and those within an ion's own shell, which colour many such crystals, are missing.", "The remaining notes are on the crystal's structure and ground state.", "The crystal's relaxation began in space group C2 with 34 atoms in the primitive cell, and ended within 0.03 Å of the higher symmetry of space group C2/c."]}, "run_times": {"this_property": ["HSE06 single point with band energies (34 atoms, 18 k-points, bands at 4 k-points, spin-polarised): 2.9 min on 16 vCPUs (Intel Xeon).", "r²SCAN+U single point with independent-particle optics (34 atoms, 144 k-points, 241 bands, k·p interpolation between the k-points, spin-polarised): 2.2 min on 16 vCPUs (AMD EPYC).", "r²SCAN+U single point with independent-particle optics (34 atoms, 144 k-points, 1 k-point for the optics, 62 empty bands, spin-polarised): 4.8 min on 16 vCPUs (Intel Xeon).", "Together these used 2.6 vCPU-hours."]}}